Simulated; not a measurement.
{"formula": "WMoC2", "space_group": "Pmm2", "property": "Bader charges", "method": {"name": "r²SCAN, with Bader's analysis of the density", "program": "our DFT code", "known_error": "In our tests on over 100 crystals, our DFT code's and VASP's mean charges of an element differed by 0.01 e in the median, and by about 0.3 e at most, in perchlorates, where our DFT code's match a calculation with all the electrons."}, "notes": ["Sites are numbered by element in the order of the structure's list, and are given only where an element's atoms differ by 0.05 e or more.", "A Bader charge is not an oxidation state: in a salt it's usually smaller, and in an alloy it also counts how the atoms share the space.", "Our own script averages the atoms' charges, and gives any maximum of the density on a bond between two like atoms of a non-metal or metalloid to those atoms.", "Electrons between the atoms, as in an electride, count as an atom's unless the density has a maximum there.", "The values leave out spin–orbit coupling."], "structure": {"cell": {"a": 2.827, "b": 2.913, "c": 5.043}, "sites": [["W", "1a", 0, 0, 0], ["Mo", "1b", 0, 0.5, 0.4988], ["C", "1c", 0.5, 0, 0.3311], ["C", "1d", 0.5, 0.5, 0.8347]], "relaxed_in": "r²SCAN", "starting_structure": "a calculated one from the Materials Project"}, "values": {"mean_charges_e": {"W": 1.5, "Mo": 1.32, "C": -1.41}, "charges_of_unlike_sites_e": {"C1": -1.38, "C2": -1.44}, "mean_basin_volumes_Å3": {"W": 11.4, "Mo": 11.2, "C": 9.5}}, "ground_state": {"method": "r²SCAN", "program": "our DFT code", "energy_above_hull_meV_per_atom": 1, "magnetic_order": "none"}, "run_times": {"this_property": ["Our DFT code, r²SCAN single point with Bader charges (4 atoms, 4,896 k-points): 27 s on 4 vCPUs (AMD EPYC)."]}}